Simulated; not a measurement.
{"formula": "C15H14N4O5", "space_group": "P-1", "property": "relaxed structure and formation energy", "method": {"name": "r²SCAN+rVV10", "program": "dft", "known_error": "On molecular and organic crystals with hydrogen in our tests, none with a Hubbard U, it put 14 formation energies 0.1 eV per atom below their measured enthalpies, and made volumes 5% too small, on average. Its competing phases and elements may have used any of our builds. Put on one zero, their energies agreed within 0.13 meV per atom in nine of ten, but about one magnetic run in fifty ended in another state."}, "notes": ["The hull is built from a list of measured and predicted phases of these elements, in the same method. Most of those were relaxed by a learned potential and then loosely by DFT, which in a few left the potential's cell as it was.", "The formation energy leaves out zero-point energy, which matters with so much hydrogen, and in our tests those of compounds rich in N–H bonds lay 0.06 to 0.19 eV per atom below their measured enthalpies.", "The cohesive energy is relative to free atoms, and not to free molecules.", "An organic compound can lie far above the hull and still keep, since its bonds change only over high barriers.", "The groups are judged by their atoms' distances, and leave out bonds to metals.", "A label such as C1 counts that element's sites, in the structure's order.", "The formation energy is relative to graphite, H₂ molecules, O₂ molecules and N₂ molecules.", "Our list of phases has no other structure of this formula, so none was compared.", "In a crystal of molecules, the gap in r²SCAN+rVV10 was typically 35 to 45% narrower than by G₀W₀ in our tests."], "structure": {"cell": {"a": 7.925, "b": 9.712, "c": 9.899, "alpha": 98.31, "beta": 106.05, "gamma": 101.99}, "sites": [["C", "2i", 0.0413, 0.4377, 0.3067], ["C", "2i", 0.0497, 0.8131, 0.809], ["C", "2i", 0.0927, 0.6816, 0.7837], ["C", "2i", 0.128, 0.1819, 0.2591], ["C", "2i", 0.1416, 0.8573, 0.4469], ["C", "2i", 0.1814, 0.9423, 0.9042], ["C", "2i", 0.2137, 0.4225, 0.3692], ["C", "2i", 0.2122, 0.3099, 0.9803], ["C", "2i", 0.2898, 0.9522, 0.5779], ["C", "2i", 0.2989, 0.5694, 0.0965], ["C", "2i", 0.3441, 0.4382, 0.085], ["C", "2i", 0.3828, 0.4667, 0.7395], ["C", "2i", 0.4135, 0.3304, 0.7218], ["C", "2i", 0.4242, 0.6882, 0.1945], ["C", "2i", 0.4256, 0.8748, 0.6507], ["H", "2i", 0.0146, 0.5424, 0.3272], ["H", "2i", 0.0737, 0.8032, 0.2414], ["H", "2i", 0.169, 0.0829, 0.2415], ["H", "2i", 0.1676, 0.5759, 0.0315], ["H", "2i", 0.2299, 0.6738, 0.8335], ["H", "2i", 0.2296, 0.9952, 0.6556], ["H", "2i", 0.2575, 0.4832, 0.6737], ["H", "2i", 0.3226, 0.5137, 0.4379], ["H", "2i", 0.3083, 0.9329, 0.9766], ["H", "2i", 0.309, 0.2432, 0.6437], ["H", "2i", 0.3691, 0.0419, 0.5474], ["H", "2i", 0.37, 0.1804, 0.0688], ["H", "2i", 0.395, 0.7927, 0.2066], ["H", "2i", 0.4297, 0.2637, 0.3938], ["O", "2i", 0.0035, 0.7802, 0.454], ["O", "2i", 0.0705, 0.32, 0.8952], ["O", "2i", 0.1779, 0.8666, 0.3254], ["O", "2i", 0.4511, 0.7747, 0.561], ["O", "2i", 0.4943, 0.089, 0.2197], ["N", "2i", 0.1413, 0.0633, 0.8978], ["N", "2i", 0.2553, 0.2963, 0.3449], ["N", "2i", 0.2592, 0.1839, 0.987], ["N", "2i", 0.4999, 0.5811, 0.8348]], "relaxed_in": "r²SCAN+rVV10", "before_relaxation": {"source": "a measured one from the Crystallography Open Database", "space_group": "P-1", "cell": {"a": 8.095, "b": 9.944, "c": 10.146, "alpha": 99.92, "beta": 106.67, "gamma": 100.86}, "sites": [["C", "2i", 0.035, 0.4293, 0.2942], ["C", "2i", 0.053, 0.8205, 0.8146], ["C", "2i", 0.0968, 0.6905, 0.7937], ["C", "2i", 0.1223, 0.1764, 0.2549], ["C", "2i", 0.1446, 0.8493, 0.449], ["C", "2i", 0.1838, 0.951, 0.9081], ["C", "2i", 0.2052, 0.4166, 0.3589], ["C", "2i", 0.2165, 0.3134, 0.983], ["C", "2i", 0.292, 0.9452, 0.5794], ["C", "2i", 0.3045, 0.5707, 0.1009], ["C", "2i", 0.3486, 0.4411, 0.0882], ["C", "2i", 0.3805, 0.465, 0.7377], ["C", "2i", 0.4102, 0.3304, 0.7187], ["C", "2i", 0.4291, 0.6878, 0.1993], ["C", "2i", 0.4287, 0.8701, 0.6504], ["H", "2i", 0.0079, 0.5184, 0.3092], ["H", "2i", 0.074, 0.806, 0.25], ["H", "2i", 0.1536, 0.0888, 0.2419], ["H", "2i", 0.1928, 0.5791, 0.0441], ["H", "2i", 0.2143, 0.6838, 0.8385], ["H", "2i", 0.2379, 0.9834, 0.6489], ["H", "2i", 0.2715, 0.4769, 0.6799], ["H", "2i", 0.2941, 0.4979, 0.4189], ["H", "2i", 0.2943, 0.948, 0.9716], ["H", "2i", 0.3225, 0.2527, 0.6511], ["H", "2i", 0.354, 0.0257, 0.5517], ["H", "2i", 0.36, 0.1885, 0.0602], ["H", "2i", 0.4048, 0.7781, 0.2101], ["H", "2i", 0.429, 0.2565, 0.398], ["O", "2i", 0.0176, 0.7669, 0.4555], ["O", "2i", 0.0778, 0.3231, 0.8979], ["O", "2i", 0.1702, 0.865, 0.3283], ["O", "2i", 0.4569, 0.7726, 0.5613], ["O", "2i", 0.4942, 0.093, 0.2208], ["N", "2i", 0.1425, 0.0683, 0.9004], ["N", "2i", 0.2477, 0.2914, 0.3388], ["N", "2i", 0.2626, 0.1895, 0.9903], ["N", "2i", 0.4972, 0.5787, 0.833]]}}, "values": {"formation_energy_eV_per_atom": -0.271, "energy_above_hull_meV_per_atom": 237, "cohesive_energy_eV_per_atom": 5.05, "band_gap_eV": 2.63, "gap_is_direct": false, "least_direct_gap_eV": 2.64, "density_g_per_cm3": 1.57, "volume_Å3_per_atom": 9.2, "magnetic_order": "none", "covalent_groups_of_non_metals_per_formula_unit": {"C12H10N4O": 1, "C3H4O4": 1}, "dimensions_of_bonding": 0, "is_polar": false, "nearest_neighbours_Å": {"H–O": 1.01, "H–N": 1.03, "C–H": 1.08, "C–O": 1.22, "C–N": 1.28, "C–C": 1.38}, "neighbours": {"C1, C3, C10, C13 and C14": "1 H at 1.08 to 1.09 Å and 2 C at 1.38 to 1.40 Å (C–C–C 118 to 119°)", "C2": "3 C (2 at 1.40 and 1 at 1.46 Å)", "C4, C6, C7 and C12": "1 H at 1.08 to 1.09 Å, 1 N at 1.28 to 1.34 Å and 1 C at 1.38 to 1.46 Å (N–C–C 117 to 123°)", "C5 and C15": "2 O at 1.22 to 1.32 Å (124 to 126° apart) and 1 C at 1.51 to 1.52 Å", "C8": "1 O at 1.24 Å, 1 N at 1.36 Å and 1 C at 1.48 Å", "C9": "2 H at 1.09 Å (109° apart) and 2 C at 1.51 and 1.52 Å (C–C–C 113°)", "C11": "1 N at 1.34 Å and 2 C at 1.39 and 1.48 Å", "H1, H3, H4, H5, H6, H7, H8, H9, H10, H11 and H13": "1 C at 1.08 to 1.09 Å", "H2": "1 O at 1.01 Å, facing 1 O at 1.64 Å (O–H···O 169°)", "H12": "1 N at 1.03 Å, facing 1 O at 1.98 Å (N–H···O 152°)", "H14": "1 O at 1.09 Å and 1 N at 1.45 Å", "O1, O2 and O5": "1 C at 1.22 to 1.24 Å", "O3 and O4": "1 H at 1.01 to 1.09 Å and 1 C at 1.31 to 1.32 Å", "N1": "1 C at 1.28 Å and 1 N at 1.35 Å (C–N–N 119°)", "N2": "2 C at 1.33 and 1.34 Å (C–N–C 119°) and 1 H at 1.45 Å", "N3": "1 H at 1.03 Å, 1 N at 1.35 Å and 1 C at 1.36 Å (N–N–C 117°)", "N4": "2 C at 1.33 and 1.34 Å (117° apart)"}, "lowest_mixture_of_other_formulas": [{"formula": "NH4CH2O2N", "space_group": "Ibam", "share_of_atoms": 0.434, "formation_energy_eV_per_atom": -0.731, "structure_is_from": "the Materials Project"}, {"formula": "C", "share_of_atoms": 0.342}, {"formula": "(NH4)2CO3·H2O", "space_group": "Pnma", "share_of_atoms": 0.224, "formation_energy_eV_per_atom": -0.855, "structure_is_from": "OQMD"}], "energy_above_that_mixture_meV_per_atom": 237}, "measured": ["Measured at 120 K: a = 8.095 Å, b = 9.944 Å, c = 10.146 Å, α = 99.92°, β = 106.67° and γ = 100.86° (Krueger et al., CrystEngComm, 2017; COD 7228782). The relaxed volume is 6.2% smaller. In the measured cell, the relaxed fractional coordinates put every atom but H within 0.19 Å of its measured place, and every H within 0.26 Å. A measured place of H is often rough, above all where it was found with X-rays, which hardly see H and put it too near the atom that it is bonded to."], "notes_on_the_results": {"notes": ["DFT reaches this structure both by itself and after a learned potential has taken the relaxation's first steps. No distortion of lower symmetry was looked for, except any that an order of spins or orbitals brings, so the crystal may be unstable against one.", "Its volume ends 6% smaller than in the measured structure from which it began. The calculation leaves out thermal and zero-point expansion.", "The strongest bonds, judged by their lengths, form separate C₁₅H₁₄O₅N₄ groups, and the shortest contact between those is H–O at 1.64 Å. Between atoms other than H it is O–O at 2.63 Å.", "No moments survive from a start with parallel spins.", "The band gap is indirect, from the zone-boundary point k = (−0.5, 0.5, 0.5) to a point near k = (0.06, 0.54, −0.29). The least direct gap lies at the zone-boundary point k = (−0.5, 0.5, 0.5). Here k is in the reciprocal axes of the conventional cell."]}, "run_times": {"relaxation_and_ground_state": ["The learned potential PET-MAD, first guess at the structure, which DFT may not use (76 atoms): 32 s on 4 vCPUs (Intel Xeon).", "r²SCAN+rVV10 single point, 2 runs (76 atoms, spin-polarised): 29 s (12 k-points) and 43 s (18 k-points) on 16 vCPUs (Intel Xeon).", "r²SCAN+rVV10 relaxation, 4 runs (76 atoms): from 24 s (18 k-points, 2 steps) to 81 s (18 k-points, 17 steps) on 16 vCPUs (Intel Xeon), summing to 3.8 min.", "r²SCAN+rVV10 single point with band energies, 3 runs (76 atoms, 18 k-points): from 29 s (bands at 30 k-points) to 65 s (bands at 78 k-points) on 16 vCPUs (Intel Xeon), summing to 2.4 min.", "Together these used 2.0 vCPU-hours."]}}